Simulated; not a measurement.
{"formula": "K3Zn2F9", "space_group": "P-3m1", "property": "magnetic ground state among collinear orders", "method": {"name": "r²SCAN", "program": "dft", "known_error": "On oxides and halides that come out as metals without a U in our tests, it told rightly whether a magnet has a net moment or is an antiferromagnet in 25 of 44, and gave moments to 32 of 38 that have no magnetic order. Its competing phases and elements may have used any of our builds. Put on one zero, their energies agreed within 0.13 meV per atom in nine of ten, but about one magnetic run in fifty ended in another state."}, "notes": ["The moments are spins alone, and a site's is that within a sphere whose radius is about 0.4 of its atom's shortest bond.", "A label such as F1 counts that element's sites, in the structure's order.", "Without a U, r²SCAN can turn an insulating oxide or halide with moments into a metal.", "r²SCAN can give a metal moments that are too large, or that the real one lacks, and can choose the wrong order."], "caution": "Some of these results are doubtful; see the notes after them.", "values": {"magnetic_order": "ferromagnetic", "kind_of_order_is_decided_in_this_method": false, "net_moment_μB_per_formula_unit": 2.0, "magnetisation_T": 0.12, "site_moments_μB": {"Zn": 0.26, "F1": 0.11, "F2": 0.2}, "spin_polarisation_at_fermi_level_percent": -100, "whole_band_gap_of_the_insulating_spin_eV": 7.04, "list_of_orders": [{"order": "parallel spins", "energy_meV_per_magnetic_atom": 0}, {"order": "spins opposed in none of the Zn–Zn pairs at 3.97 Å and all at 5.91 Å", "energy_meV_per_magnetic_atom": 6.8}, {"order": "spins opposed in 1/6 of the Zn–Zn pairs at 3.97 Å and 1/3 at 5.91 Å", "energy_meV_per_magnetic_atom": 11.8}, {"order": "spins opposed in 1/3 of the Zn–Zn pairs at 3.97 Å and 1/3 at 5.91 Å", "energy_meV_per_magnetic_atom": 16.3}, {"order": "spins opposed in all of the Zn–Zn pairs at 3.97 Å and none at 5.91 Å", "energy_meV_per_magnetic_atom": 42}]}, "structure": {"cell": {"a": 5.636, "c": 7.218}, "sites": [["K", "1a", 0, 0, 0], ["K", "2d", "1/3", "2/3", 0.3652], ["Zn", "2d", "1/3", "2/3", 0.842], ["F", "3e", 0.5, 0, 0], ["F", "6i", 0.1738, 0.8262, 0.6938]], "relaxed_in": "r²SCAN", "starting_structure": "a calculated one from the Alexandria database"}, "ground_state": {"method": "r²SCAN", "program": "dft", "energy_above_hull_meV_per_atom": 37}, "notes_on_the_results": {"notes": ["By their coarse meshes of k-points, the list's energies can be several meV off.", "The polarisation is averaged over about 0.1 eV, and is negative since it favours the minority spin.", "The magnetic order is undecided, since the lowest states are too close to rank with confidence. One of them has opposed spins and no net moment, and the values are for another. The pairs that F bridges at over 140° are Zn–F–Zn at 3.97 Å (180°).", "This is the lowest state found from 14 collinear starts. The list's distances and energies, per Zn, are from rougher runs with fewer k-points, on the structure relaxed from parallel spins. With the full k-points, and relaxed only where that promised a gain, the best other state lies 3.0 meV per Zn higher. The list leaves out further states, from +17.1 up.", "The Zn ions lie on a symmetry axis and, by a rough count from the net moment, may have their d level partly filled. Uniform strains that split it led to no clearly lower state, but no run started from a Jahn–Teller distortion that alternates from ion to ion. So r²SCAN could have missed a gap that needs such a distortion, or an order of the orbitals or charges.", "It is a half-metal, with its gap in the majority spin."]}}